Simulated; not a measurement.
{"formula": "PbBi2S4", "space_group": "Pnma", "property": "relaxed structure and ground state", "method": {"name": "r²SCAN", "program": "VASP 6.6.1", "in_general": "The crystal is relaxed with density functional theory in VASP, a plane-wave PAW code, using r²SCAN, a meta-GGA functional, with spin. DFT starts from a learned potential's guess (PET-MAD or PET-OMat) where that lies near the starting structure, and from the starting structure too where the guess goes far. A few collinear magnetic orders are tried wherever a moment survives, and the relaxation keeps the starting symmetry unless such an order lowers it. All this is at 0 K, for perfectly ordered crystals, without zero-point energy, spin–orbit coupling, a Hubbard U or long-range dispersion forces. VASP gives the energies, forces and stresses, and our own optimiser moves the atoms and the cell, with the stress corrected for the finite cutoff.", "caveats": ["Spin–orbit coupling, which is left out, may narrow or close this gap. In our tests on 266 insulators with bismuth, pooled over methods from PBE and r²SCAN to hybrids and G₀W₀, it took 0.45 eV off the gap in the median, and up to 1.7."]}, "structure": {"cell": {"a": 12.222, "b": 4.055, "c": 14.765}, "sites": [["Pb", "4c", 0.2261, 0.25, 0.1634], ["Bi", "4c", 0.0767, 0.25, 0.8974], ["Bi", "4c", 0.072, 0.25, 0.3918], ["S", "4c", 0.0018, 0.25, 0.2127], ["S", "4c", 0.0745, 0.25, 0.5865], ["S", "4c", 0.2784, 0.25, 0.8087], ["S", "4c", 0.3617, 0.25, 0.5242]], "relaxed_in": "r²SCAN", "starting_structure": "a measured one from the Crystallography Open Database", "before_relaxation": {"space_group": "Pnma", "cell": {"a": 11.802, "b": 4.076, "c": 14.569}, "sites": [["Pb", "4c", 0.2467, 0.25, 0.1526], ["Bi", "4c", 0.0681, 0.25, 0.8906], ["Bi", "4c", 0.1019, 0.25, 0.4053], ["S", "4c", 0.0174, 0.25, 0.2117], ["S", "4c", 0.0532, 0.25, 0.5931], ["S", "4c", 0.2587, 0.25, 0.7972], ["S", "4c", 0.3356, 0.25, 0.5161]]}}, "values": {"volume_Å3_per_atom": 26.13, "density_g_per_cm3": 6.84, "formation_energy_eV_per_atom": -0.497, "cohesive_energy_eV_per_atom": 3.22, "band_gap_eV": 1.26, "least_direct_gap_eV": 1.49, "magnetic_order": "none"}, "measured": ["Measured at an unlisted temperature: a = 11.802 Å, b = 4.076 Å and c = 14.569 Å (Olsen et al., Physics and Chemistry of Minerals, 2007; COD 9010916). The relaxed volume is 4.4% larger. In the measured cell, the relaxed fractional coordinates put the farthest atom 0.40 Å from its measured place."], "notes_on_the_results": {"notes": ["Relaxed PbBi₂S₄: space group Pnma, 28 atoms in the primitive cell, 26.13 Å³ per atom, 6.84 g/cm³", "Neighbours: Pb has 7 S at 2.84 to 3.37 Å [1 more S at 3.83 Å]. Bi1 has 6 S at 2.77 to 2.87 Å [BiS₆ octahedron, angles 85 to 94°]. Bi2 has 6 S at 2.72 to 2.99 Å [BiS₆ octahedron, angles 78 to 114°]. S1 has 3 Bi (2 at 2.77 and 1 at 2.78 Å) and 1 Pb at 2.84 Å. S2 has 3 Bi (2 at 2.72 and 1 at 2.88 Å) and 2 Pb at 3.37 Å. S3 has 3 Bi (1 at 2.79 and 2 at 2.99 Å) and 2 Pb at 2.95 Å. S4 has 3 Bi (2 at 2.86 and 1 at 2.87 Å) and 2 Pb at 3.08 Å. The shortest Pb–Bi distance is 3.86 Å.", "DFT ends in this structure both from the starting structure and from a learned potential's guess.", "Formation energy: −0.497 eV per atom, from fcc Pb (space group Fm-3m), rhombohedral Bi (space group R-3m) and orthorhombic S₈ (space group Fddd).", "Magnetism: no moments survive from a start with parallel spins.", "Band gap (r²SCAN): 1.26 eV, indirect, from a point near k = (0, 0.45, 0) to Γ. The least direct gap is 1.49 eV, at a point near k = (0, 0, 0.33). Spin–orbit coupling, which is left out, may narrow or close this gap. In our tests on 266 insulators with bismuth, pooled over methods from PBE and r²SCAN to hybrids and G₀W₀, it took 0.45 eV off the gap in the median, and up to 1.7. Here k is in the reciprocal axes of the conventional cell."]}, "run_times": {"this_calculation": ["The learned potential PET-MAD, first guess at the structure, which DFT may not use (28 atoms): 10 s on 4 vCPUs (AMD EPYC).", "VASP, r²SCAN single point, 2 runs (28 atoms, 8 k-points, spin-polarised, light settings): 13 min each on 4 vCPUs (Intel Xeon).", "VASP, r²SCAN single point (28 atoms, 32 k-points): 7.4 min on 16 vCPUs (Intel Xeon).", "The learned potential PET-OMat, finite-difference Hessian to precondition DFT's relaxation, 2 runs (28 atoms): 13 to 15 s each on 4 vCPUs (AMD EPYC).", "VASP, r²SCAN relaxation, 2 runs (28 atoms): 23 min (6 k-points, 9 steps) and 23 min (8 k-points, 7 steps) on 16 vCPUs (AMD EPYC).", "VASP, r²SCAN single point with band energies (28 atoms, 12 k-points, bands at 88 k-points): 25 min on 16 vCPUs (AMD EPYC).", "Together these used 23 vCPU-hours."]}}